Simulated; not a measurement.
{"formula": "PrIr3B2", "space_group": "P6/mmm", "property": "orbital make-up of the electronic states", "method": {"name": "r²SCAN, with Löwdin's projections of the states", "program": "our DFT code", "known_error": "In our tests on 61 crystals, our DFT code and VASP agreed within 0.05 eV on a centre and 1 point on a share nine times in ten, but another choice of orbitals often changes a share by 10 to 60% of itself, and typically moves a centre by 0.1 eV, or by 0.3 for an early metal's d and 0.7 for a metal's p."}, "notes": ["Our DFT code projects the states on free atoms' orbitals, made orthogonal by Löwdin's method, and our own script averages over energy, so counts and shares are approximate.", "A shell's centre is the mean energy of the middle 80% of its filled states, over all its element's atoms, and its marks are the means around their 10% and 90% points. Its count includes its share of the bonds, so a formally empty shell has one too.", "Energies are from the Fermi level, and states are counted down to −12 eV, or −17 for Pr 5d and B 2p. A shell may have gaps between its marks, so its centre is a mean and needn't be a level. Weight in a distant band can pull a mark far out, and the centre too.", "Densities of states are of both spins, and are converged to about 5%, except beside narrow peaks and in dips. Those at the Fermi level are averaged over about 0.1 eV, so beside a steep edge they take in its tail.", "The rest of the states lies in shells that aren't named, such as most elements' outer s, or in no orbital, as between the atoms. Most metals' empty p shells aren't projected on, so their neighbours' counts and shares take in part of that weight.", "The d shell of Pr is wide enough to take in part of the neighbours' states, so its weight in the filled states and at the Fermi level can be too high.", "These states are calculated without spin–orbit coupling, which would split Ir 5d.", "The remaining notes are on the crystal's structure and ground state.", "Pr is calculated as trivalent, with its 4f electrons held in the core, so their moment and levels are left out. Its PAW file is pslibrary's, regenerated with an added f projector that was set by agreement with VASP.", "The ground state's values with spin–orbit coupling are our DFT code's without it, plus the changes that VASP finds in r²SCAN, since our DFT code can't add it with our PAW files that hold 4f electrons in the core."], "structure": {"cell": {"a": 5.553, "c": 3.099}, "sites": [["Pr", "1a", 0, 0, 0], ["Ir", "3g", 0.5, 0, 0.5], ["B", "2c", "1/3", "2/3", 0]], "relaxed_in": "r²SCAN", "starting_structure": "a measured one from the Crystallography Open Database"}, "values": {"filled_shells": {"Pr 5d": {"electrons_per_atom": 2.2, "centre_eV": -3.35, "lower_mark_eV": -7.3, "upper_mark_eV": -0.7}, "Ir 5d": {"electrons_per_atom": 7.8, "centre_eV": -3.67, "lower_mark_eV": -6.9, "upper_mark_eV": -1.4}, "B 2p": {"electrons_per_atom": 2.5, "centre_eV": -4.97, "lower_mark_eV": -7.7, "upper_mark_eV": -1.5}}, "states_at_the_fermi_level_per_eV_per_atom": 0.39, "mean_states_per_eV_per_atom_in_ranges_from_the_fermi_level": {"−1.5 to 0 eV": 0.39, "−0.3 to 0 eV": 0.33, "0 to 0.3 eV": 0.41, "0 to 1.5 eV": 0.34}, "shares_at_the_fermi_level_percent": {"Ir 5d": 48, "Pr 5d": 30, "B 2p": 12, "the rest": 10}, "states_at_the_fermi_level_per_eV_per_atom_of_its_element": {"Pr 5d": 0.71, "Ir 5d": 0.37, "B 2p": 0.14}}, "ground_state": {"method": "r²SCAN", "program": "our DFT code", "energy_above_hull_meV_per_atom": 39, "magnetic_order_without_4f_moments": "none"}, "notes_on_the_results": {"notes": ["Within 1.5 eV of the Fermi level the density of states, per eV and atom and averaged over about 0.1 eV, is highest (0.76) at the lower end of that range. Within 1.5 eV of the Fermi level it is lowest (0.26) at −0.65 eV."]}, "run_times": {"this_property": ["Our DFT code, r²SCAN single point with density of states (6 atoms, 704 k-points, 4,116-point k-mesh for the density of states): 25 s on 4 vCPUs (AMD EPYC)."]}}